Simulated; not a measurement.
{"formula": "Ga4B6O15", "space_group": "R3", "property": "electric field gradients and quadrupole couplings", "method": {"name": "r²SCAN", "program": "dft", "known_error": "In our tests on 74 crystals, 83 quadrupole couplings of various elements lay typically 10% from the measured ones, and within 25% four times in five, though small ones can be far off."}, "notes": ["The gradients are for atoms at rest. Vzz is the tensor's principal value of largest size. A coupling is the size of eQVzz/h, for the isotope's tabulated quadrupole moment Q (Stone, IAEA, INDC(NDS)-0833, 2021). A site's number counts its element's sites in the structure's order.", "The remaining notes are on the crystal's structure and ground state.", "The gap in r²SCAN is typically 20 to 30% too narrow, by our tests."], "caution": "Some of these results are doubtful; see the notes after them.", "values": {"sites": {"Ga1": {"Vzz_1e21_V_per_m2": 0.62, "asymmetry": 0.0, "Vzz_axis": "along c", "isotope": "69Ga", "quadrupole_coupling_size_MHz": 2.55, "highest_NQR_line_MHz": 1.27}, "Ga2": {"Vzz_1e21_V_per_m2": 4.77, "asymmetry": 0.81, "Vzz_axis": "at 87° to its shortest bond (to O)", "isotope": "69Ga", "quadrupole_coupling_size_MHz": 19.7, "highest_NQR_line_MHz": 10.9}, "B1": {"Vzz_1e21_V_per_m2": 2.8, "asymmetry": 0.07, "isotope": "11B", "quadrupole_coupling_size_MHz": 2.75, "highest_NQR_line_MHz": 1.37}, "B2": {"Vzz_1e21_V_per_m2": 2.52, "asymmetry": 0.04, "isotope": "11B", "quadrupole_coupling_size_MHz": 2.48, "highest_NQR_line_MHz": 1.24}, "O1": {"Vzz_1e21_V_per_m2": -10.4, "asymmetry": 0.56, "isotope": "17O", "quadrupole_coupling_size_MHz": 6.45, "highest_NQR_line_MHz": 1.84}, "O2": {"Vzz_1e21_V_per_m2": -7.33, "asymmetry": 0.87, "isotope": "17O", "quadrupole_coupling_size_MHz": 4.54, "highest_NQR_line_MHz": 1.23}, "O3": {"Vzz_1e21_V_per_m2": -7.45, "asymmetry": 0.93, "isotope": "17O", "quadrupole_coupling_size_MHz": 4.61, "highest_NQR_line_MHz": 1.23}, "O4": {"Vzz_1e21_V_per_m2": 9.56, "asymmetry": 0.5, "isotope": "17O", "quadrupole_coupling_size_MHz": 5.92, "highest_NQR_line_MHz": 1.7}, "O5": {"Vzz_1e21_V_per_m2": -7.56, "asymmetry": 0.68, "isotope": "17O", "quadrupole_coupling_size_MHz": 4.68, "highest_NQR_line_MHz": 1.31}}}, "structure": {"cell": {"a": 11.854, "c": 6.572}, "sites": [["Ga", "3a", 0, 0, 0], ["Ga", "9b", 0.0283, 0.7707, 0.0593], ["B", "9b", 0.1832, 0.0448, 0.3174], ["B", "9b", 0.1953, 0.725, 0.3241], ["O", "9b", 0.0538, 0.1528, 0.1888], ["O", "9b", 0.0717, 0.6842, 0.2629], ["O", "9b", 0.1542, 0.1201, 0.8558], ["O", "9b", 0.1614, 0.0337, 0.5264], ["O", "9b", 0.1779, 0.7968, 0.9006]], "relaxed_in": "r²SCAN", "starting_structure": "a guess, made by putting other elements into another crystal's structure, and relaxing or resizing it with learned potentials"}, "ground_state": {"method": "r²SCAN", "program": "dft", "energy_above_hull_meV_per_atom": 29, "magnetic_order": "none"}, "notes_on_the_results": {"notes": ["By Löwdin's projections, Ga1's p orbital along the axis of Vzz holds 0.39 electrons, and the two across it 0.40 each on average; Ga2's p orbital along the axis of Vzz holds 0.39 electrons, and the two across it 0.40 each on average. These counts move charge from anions to cations, so they compare only between sites with like neighbours, and to about 0.03 electron. In our tests an imbalance of under 0.2 electron followed the gradient poorly.", "Where the asymmetry is near 1, Vzz's sign and axis say little."]}, "run_times": {"this_property": ["r²SCAN single point with electric field gradients (25 atoms, 175 k-points): 9 s on 16 vCPUs (AMD EPYC).", "r²SCAN single point (25 atoms, 175 k-points): 13 s on 16 vCPUs (AMD EPYC).", "Together these used 5.9 vCPU-minutes."]}}